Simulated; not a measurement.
{"material": "Mo(110) on BaWO₄(001) (scheelite structure)", "family": "metal films on oxides and halides", "design": {"metal": "Mo(110)", "substrate": "BaWO4(001)"}, "interface": "Mo(110) on BaWO₄(001) (scheelite structure)", "metal_structure": "bcc", "model": "A clean film on a clean face, at 0 K. It is strained to a common cell with at least six of its atoms to a layer, and never to a smaller one or a multiple of that, even where the two lattices match, so it usually meets the face at many different sites. The work of adhesion is the work to part them, or twice the metal's surface energy if that is less. The contact angle follows from it by the Young–Dupré equation.", "method": "r²SCAN+rVV10 with PAW at 450 eV, in the DFT code. The learned potential PET-MAD searched for the face's reconstruction and the film's placing, and DFT relaxed the lowest that it found, with the ceramic's lower half held and the film's outer layers rigid. There is no dipole correction. Each material's crystal and surface energy, and an insulator's band edges, were calculated once beforehand, and aren't among this design's timed runs.", "check_against_measurements": {"summary": "The work of adhesion was compared with published wetting, mostly read at second hand (Harding 1970, Ogino 1973, Li 1992, Gladkikh 2015, and others). Nearly all is of liquid drops, whose works were divided by 0.78, the median ratio of the liquids' measured tensions to the calculated surface energies. On 46 pairs, changes were 0.73 J/m² off, against 0.84 for predicting none, but changes of substrate alone were no better than predicting none, and Fe, Co and Ni on silica came out about 1 J/m² too low. So the least change is supported only for a change of metal. A single contact angle, fitted to all pairs, does better, at 0.60. Pairs that reacted in the laboratory were left out, though some are allowed here, such as Ti on MgO. The angle was not scored, and the height and the barrier are unchecked. Three pairs that were found later, on Y₂O₃ and BaTiO₃, were missed by 0.4 to 0.6 J/m², and leave those figures nearly as they are. Only 16 of the listed crystals were compared, so the rest are unchecked, as are films of Sb, Bi and compounds.", "properties": {"work of adhesion": {"bar": "missed, with an error in a change of 0.73 J/m² where at most 0.45 was allowed, and 73% of signs right where 80% were needed", "least_change_taken_as_resolved": "0.8 J/m²"}}, "failed": {"a work of adhesion's change between two substrates": "an error in a change of 0.68 J/m², against a bar of 0.45 and 0.60 for predicting no change"}}, "warnings": ["There is no Hubbard U, and no spin unless the metal is a magnet, so electrons that pass to the oxide's cations are poorly described."], "work_of_adhesion_J_per_m2": 1.32, "work_to_part_J_per_m2": 1.32, "work_to_part_before_sides_relax_J_per_m2": 2.48, "work_to_part_by_PET_MAD_J_per_m2": 0.87, "given_back_as_sides_relax_J_per_m2": {"film": 0.23, "ceramic": 0.93}, "contact_angle_degrees": 128, "metal_surface_energy_J_per_m2": 3.37, "ceramic_surface_energy_mean_of_both_faces_J_per_m2": 0.58, "first_layer_above_highest_ceramic_atom_angstrom": 1.47, "first_layer_to_nearest_ceramic_atom": {"Mo–O": {"least_angstrom": 2.11, "mean_angstrom": 2.47, "film_atoms": 9, "film_atoms_near_the_least": 7, "near_means_within_angstrom": 0.35}, "Mo–Ba": {"least_angstrom": 3.17, "mean_angstrom": 3.81, "film_atoms": 9, "film_atoms_near_the_least": 2, "near_means_within_angstrom": 0.35}, "Mo–W": {"least_angstrom": 2.86, "mean_angstrom": 3.4, "film_atoms": 9, "film_atoms_near_the_least": 5, "near_means_within_angstrom": 0.35}}, "in_the_top_angstrom_of_a_cell_of_the_bare_face": "2 O and 1 Ba", "area_angstrom2": 63.1, "film_principal_strains": [0.0312, -0.0277], "angle_as_laid_between_film_shortest_in_plane_bond_and_face_shortest_repeat_degrees": 26.6, "k_mesh": [3, 3, 1], "electron_barrier_with_HSE06_edges_eV": 1.7, "ceramic_HSE06_gap_on_its_mesh_eV": 6.33, "barrier_range_over_the_middle_atoms_eV": 0.82, "barrier_definition": "The bulk's HSE06 conduction edge, lined up on the electrostatic potential at the slab's middle atoms, less the slab's r²SCAN+rVV10 Fermi level. The range is the span of those atoms' line-ups. That span is between single sites of a thin, relaxed slab, and isn't the mean's error. In 173 test designs the innermost atoms alone moved the mean by at most about 0.25 eV.", "bulk_HSE06_and_r2SCAN_edges_seconds_on_16_CPUs": 168, "crystals": ["BaWO₄ is indexed in I41/a, with a = 5.615 Å, c = 12.570 Å, as DFT relaxed it. It started from the Materials Project's entry mp-19048, which PET-MAD relaxed first."], "structure_relaxed_by_PET_MAD": {"cell_angstrom": [[5.615, 5.615, 0.0], [-5.615, 5.615, 0.0], [0.0, 0.0, 31.135]], "elements": ["O", "O", "O", "O", "Ba", "Ba", "W", "W", "O", "O", "O", "O", "O", "O", "O", "O", "Ba", "Ba", "W", "W", "O", "O", "O", "O", "O", "O", "O", "O", "Ba", "Ba", "W", "W", "O", "O", "O", "O", "O", "O", "O", "O", "Ba", "Ba", "W", "W", "O", "O", "O", "O", "Mo", "Mo", "Mo", "Mo", "Mo", "Mo", "Mo", "Mo", "Mo", "Mo", "Mo", "Mo", "Mo", "Mo", "Mo", "Mo", "Mo", "Mo", "Mo", "Mo", "Mo", "Mo", "Mo", "Mo", "Mo", "Mo", "Mo", "Mo", "Mo", "Mo", "Mo", "Mo", "Mo", "Mo", "Mo", "Mo"], "positions_angstrom": [[-0.798, 7.224, 5.5], [-0.798, 1.609, 5.5], [0.796, 4.017, 5.501], [0.796, 9.631, 5.501], [-2.804, 5.615, 6.404], [2.811, 5.615, 6.404], [0.002, 2.81, 6.517], [0.002, 8.425, 6.517], [-1.294, 9.251, 7.463], [-1.294, 3.636, 7.463], [1.304, 1.982, 7.453], [1.304, 7.596, 7.453], [-1.289, 6.356, 8.534], [4.326, 6.356, 8.534], [1.295, 4.875, 8.536], [-4.32, 4.875, 8.536], [-2.807, 8.421, 9.549], [2.808, 8.421, 9.549], [-5.613, 5.614, 9.524], [0.001, 5.614, 9.524], [0.719, 1.291, 10.527], [0.719, 6.906, 10.527], [-0.719, 9.938, 10.527], [-0.719, 4.324, 10.527], [2.041, 4.299, 11.7], [-3.422, 4.222, 11.856], [-2.167, 6.976, 11.895], [3.588, 6.897, 11.654], [-0.013, 2.774, 12.73], [-0.009, 8.461, 12.644], [-2.799, 5.588, 12.823], [2.801, 5.624, 12.609], [-4.176, 6.16, 13.793], [1.536, 6.412, 13.589], [4.055, 4.905, 13.649], [-1.451, 4.987, 13.832], [1.229, 3.177, 15.148], [1.648, 9.129, 15.524], [-1.517, 8.095, 15.637], [-1.507, 2.102, 15.477], [-5.829, 5.398, 15.907], [0.283, 5.854, 15.799], [2.499, 2.854, 16.35], [-2.573, 3.041, 16.534], [2.678, 4.685, 16.787], [-1.654, 4.608, 17.043], [-3.695, 6.803, 17.131], [1.993, 7.33, 17.54], [0.595, 6.306, 19.074], [-0.787, 3.782, 18.916], [3.623, 6.96, 18.99], [-1.307, 8.153, 19.104], [-2.689, 5.643, 18.729], [1.684, 8.846, 19.09], [2.451, 4.33, 18.788], [-4.498, 7.612, 18.928], [-0.169, 10.701, 19.183], [2.044, 6.592, 21.171], [0.786, 4.112, 21.15], [-0.437, 1.671, 21.194], [0.166, 8.477, 21.221], [-1.089, 5.953, 21.13], [-2.314, 3.529, 21.142], [-1.701, 10.372, 21.183], [-2.947, 7.856, 21.119], [-4.192, 5.41, 21.165], [0.483, 6.312, 23.412], [-0.765, 3.816, 23.412], [3.602, 6.936, 23.412], [-1.388, 8.184, 23.412], [-2.636, 5.688, 23.412], [1.731, 8.807, 23.412], [2.355, 4.44, 23.412], [-4.508, 7.56, 23.412], [-0.141, 10.679, 23.412], [2.043, 6.624, 25.635], [0.795, 4.128, 25.635], [-0.453, 1.633, 25.635], [0.171, 8.495, 25.635], [-1.076, 6.0, 25.635], [-2.324, 3.504, 25.635], [-1.7, 10.367, 25.635], [-2.948, 7.872, 25.635], [-4.196, 5.376, 25.635]]}, "structure_relaxed_by_DFT": {"cell_angstrom": [[5.615, 5.615, 0.0], [-5.615, 5.615, 0.0], [0.0, 0.0, 31.135]], "elements": ["O", "O", "O", "O", "Ba", "Ba", "W", "W", "O", "O", "O", "O", "O", "O", "O", "O", "Ba", "Ba", "W", "W", "O", "O", "O", "O", "O", "O", "O", "O", "Ba", "Ba", "W", "W", "O", "O", "O", "O", "O", "O", "O", "O", "Ba", "Ba", "W", "W", "O", "O", "O", "O", "Mo", "Mo", "Mo", "Mo", "Mo", "Mo", "Mo", "Mo", "Mo", "Mo", "Mo", "Mo", "Mo", "Mo", "Mo", "Mo", "Mo", "Mo", "Mo", "Mo", "Mo", "Mo", "Mo", "Mo", "Mo", "Mo", "Mo", "Mo", "Mo", "Mo", "Mo", "Mo", "Mo", "Mo", "Mo", "Mo"], "positions_angstrom": [[-0.798, 7.224, 5.5], [-0.798, 1.609, 5.5], [0.796, 4.017, 5.501], [0.796, 9.631, 5.501], [-2.804, 5.615, 6.404], [2.811, 5.615, 6.404], [0.002, 2.81, 6.517], [0.002, 8.425, 6.517], [-1.294, 9.251, 7.463], [-1.294, 3.636, 7.463], [1.304, 1.982, 7.453], [1.304, 7.596, 7.453], [-1.289, 6.356, 8.534], [4.326, 6.356, 8.534], [1.295, 4.875, 8.536], [-4.32, 4.875, 8.536], [-2.807, 8.421, 9.549], [2.808, 8.421, 9.549], [-5.613, 5.614, 9.524], [0.001, 5.614, 9.524], [0.719, 1.291, 10.527], [0.719, 6.906, 10.527], [-0.719, 9.938, 10.527], [-0.719, 4.324, 10.527], [2.014, 4.284, 11.629], [-3.457, 4.242, 11.754], [-2.131, 6.959, 11.765], [3.582, 6.868, 11.53], [-0.082, 2.766, 12.744], [-0.019, 8.478, 12.74], [-2.809, 5.605, 12.715], [2.788, 5.619, 12.518], [-4.168, 6.218, 13.682], [1.541, 6.417, 13.503], [4.052, 4.934, 13.557], [-1.482, 4.997, 13.737], [1.18, 3.228, 14.995], [1.615, 9.168, 15.24], [-1.49, 8.087, 15.316], [-1.56, 2.088, 15.188], [-5.801, 5.462, 15.786], [0.278, 5.824, 15.688], [2.557, 2.889, 16.093], [-2.615, 3.04, 16.266], [2.746, 4.714, 16.502], [-1.657, 4.565, 16.818], [-3.605, 6.832, 16.882], [1.975, 7.34, 17.282], [0.655, 6.327, 18.887], [-0.754, 3.778, 18.698], [3.632, 6.981, 18.749], [-1.281, 8.16, 18.861], [-2.613, 5.668, 18.53], [1.717, 8.846, 18.838], [2.513, 4.331, 18.567], [-4.427, 7.612, 18.702], [-0.139, 10.696, 18.93], [2.096, 6.6, 20.973], [0.855, 4.124, 20.943], [-0.387, 1.657, 20.981], [0.222, 8.48, 21.002], [-1.036, 5.958, 20.928], [-2.263, 3.516, 20.906], [-1.65, 10.372, 20.957], [-2.896, 7.858, 20.905], [-4.144, 5.397, 20.942], [0.535, 6.31, 23.178], [-0.713, 3.815, 23.178], [3.654, 6.934, 23.178], [-1.336, 8.182, 23.178], [-2.584, 5.686, 23.178], [1.783, 8.806, 23.178], [2.407, 4.439, 23.178], [-4.456, 7.558, 23.178], [-0.089, 10.677, 23.178], [2.095, 6.622, 25.401], [0.847, 4.127, 25.401], [-0.401, 1.631, 25.401], [0.223, 8.494, 25.401], [-1.024, 5.998, 25.401], [-2.272, 3.503, 25.401], [-1.648, 10.365, 25.401], [-2.896, 7.87, 25.401], [-4.144, 5.374, 25.401]]}, "notes_on_the_results": {"warnings": ["The ceramic's top, from which the height is taken, is at its highest O, and 0.57 Å above the bare face's. Of the atoms in its outer 1 Å, 3 of 4 O have risen by 0.10 to 0.57 Å, 2 of 2 W have risen by 0.40 to 0.57 Å, 1 of 4 O has sunk by 0.21 Å and 1 of 2 Ba has sunk by 0.14 Å. The rest have kept their heights within 0.1 Å.", "The ceramic itself would cleave for less than the work of adhesion, at 1.16 J/m²."]}, "run_times": ["search of a film's placings with PET-MAD (84 atoms): 97 s on 16 vCPUs (AMD EPYC).", "r²SCAN+rVV10 relaxation of a slab, 5 runs (36 to 84 atoms): 15 to 285 s each on 16 vCPUs (AMD EPYC).", "r²SCAN+rVV10 levels of a slab (84 atoms): 40 s on 16 vCPUs (AMD EPYC)."]}